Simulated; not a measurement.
{"film": "Rh", "face": "Rh(211)", "precursor": "Rh(EtCp)(chd)", "co_reactants": ["N2H4"], "abbreviations": {"EtCpH": "1-ethylcyclopentadiene, C7H10", "EtCp": "ethylcyclopentadienyl, C7H9", "chd": "1,3-cyclohexadiene, C6H8", "C6H6": "benzene, C6H6"}, "about": "A calculated cycle of thermal atomic layer deposition (ALD), in growth on one face of the film itself, so it says nothing of nucleation on another material. Its values are calculated, and use a measurement only where they say so. The precursor and the process may never have been tried, and volatility wasn't calculated. * marks an adsorbed species, (g) a gas and (s) a solid. Formulas show which atoms are joined, and no multiple bonds.", "caveat": "In rev-vdW-DF2's tests of this slab with Cl, CO and an adatom, a finer k-mesh than the energies' moved an energy of adsorption by up to 0.02 eV (1.3%), a wider cell (where the site was the same) by 0.006 eV (0.4%), and more held layers by 0.03 eV (1.7%), where the percentages are of those energies' mean size. The clean slab has no moment in rev-vdW-DF2, but r²SCAN+rVV10 has a magnetic state that is 2 meV an atom lower, which isn't used.", "series": ["Thermal ALD on Rh(211) with N2H4, in which the metal's precursor changes", "Thermal ALD on Rh(211) from Rh(EtCp)(chd), in which the co-reactant changes", "Thermal ALD from Rh(EtCp)(chd) and N2H4, in which the film or its face changes"], "conditions": "Rh(EtCp)(chd) at 10 Pa for 2 s, then N2H4 at 100 Pa for 10 s, each followed by 5 s in vacuum.", "method": {"slab": "The slab was cut from the crystal at rev-vdW-DF2's lattice (a = 3.811 Å), and is 8.4 Å thick, with its lowest 50% of atoms held. It has (111) terraces three atoms wide, between (100) steps.", "dft": "Plane-wave PAW DFT in our DFT code. Each adsorbed fragment and each step was calculated alone on a slab about 11 to 14 Å wide. Learned potentials proposed poses and paths, and rev-vdW-DF2 gave the structures and the adsorbates' harmonic vibrations. r²SCAN+rVV10, optB88-vdW and RPBE are single points on those. optB88-vdW is close kin to rev-vdW-DF2, so their agreement shows little. RPBE has no dispersion, and can leave a molecule unbound on those structures, which acts as a false barrier to its landing, so its kinetics means little for bulky precursors.", "network": "The steps were listed by rule: the loss of each ligand, the scissions of small fragments, chosen transfers of H and of ligands, and the ways to volatile products. A step outside that list may be faster. A metal complex or silane that any of our cycles doses is taken only in the pose in which it lands, even where a step makes it on the face. Some have a form that is lower by 0.2 to about 2 eV, so such a step can be far too slow. A larger ligand breaks down only by the one or two routes that a rough search with the learned potential PET-MAD found easiest, and takes H in one order. That choice matters: for one Ru precursor, adding other cycles' carbon fragments cut the growth 7 to 600 times, and the precursor's own deposition thousands of times.", "rates": "Harmonic transition-state theory, on the adsorbates' own modes less a saddle's lowest, with those under 50 cm⁻¹ raised to that, and ideal gases with their full entropy. There's no tunnelling, and equivalent paths count once. Diffusion and a molecule's landing in its adsorbed state are assumed to have no barrier. An atom joins or leaves a solid, with no barrier, as a bare adatom. On a flat face a lone one usually lies well above the solid, so the last ligand may leave more easily at a real step or island. A metal atom can also do so with one of the face's O, as at a kink, and in a further run with one halogen. Either can give etching, which may or may not be real. Where DFT's layers of a compound film's own elements, or of Al or Zn, gather into islands, atoms also pass straight between those and the solids, which can speed etching as well as growth, though a step's values are a lone adatom's. Other atoms first have to leave theirs.", "simulation": "Our own mean-field rate equations, with 15 sites a nm² and nothing fitted to measurements, ran from the clean face for up to 100 cycles. Residues can go on building up for thousands, so even a growth that isn't marked as still changing may later fall, or stop. By-products never return, one with a metal, Si or B but no C or H leaves no faster than its vapour pressure in that functional allows (where it isn't also a reactant, and the calculated solids and 100 Pa of O2 can make it up; RPBE's is often many powers of ten above the others', and can give false etching), and the face keeps its structure. In a cycle, residues stay on top and block the face, and a solid that their chemical potentials favour is only noted. The precursor was also run by itself, on the steps that all its cycles on this face share, and once more with its metal's carbides, nitrides, oxides and phosphides free to grow and one atomic layer of the film within reach. Any carbon of its own can also become graphite, with no barrier, in a third such run, and in no other. In those three its own O, and its N except on a nitride, are crowded as its other fragments are. No other solid has a surface of its own, so the model can miss the growth of an oxide that ends a real window. The cycles ended sooner only where they repeated exactly, or were very slow to integrate. Any others are marked as still changing if their deposit varied by over 5% plus 0.005 atoms a nm² in the last 30, unless they swing. A swing's mean can depend on the time steps. Bare foreign adatoms that are under 1e-20 a site name no solid, unless the face also holds islands of them, or bare carbon chains.", "crowding": "A fragment's binding weakens as in DFT's layers of it, or of one with the same two or more atoms other than H, and steeply beyond the densest, which a small cell can make too sharp for a large ligand. Any other, and NH3, is raised by the layer's spreading pressure times its van der Waals footprint, and if it's volatile by at most its binding. Any attraction in DFT's layers is left out, unless single atoms gather into islands. A gas with a calculated vapour pressure counts as volatile above 1e-4 Pa, a sharp switch that can itself start or stop the growth. Only this cycle's own layers lend their curves, so another cycle on this face may crowd the same fragment differently. A molecule that may lie on top of the layer takes almost no room, so one that evaporates slowly can pile up past a layer. A metal complex's saddle is raised as its reactants are, and any other by the mean of its two sides. There are no hydrogen bonds between unlike species, so NH3 and H2O are hindered too much. In 5678 of our rev-vdW-DF2 calculations of a fragment or a saddle in a layer of another, made after this rule was chosen, the mean rise was 0.52 eV, and 0.80 eV by this rule, whose mean error was 0.50 eV (77% of the rises' mean size). 40% of those layers were of O, CO, Cl or F, and 75% on pure metals. A full layer can jam, since a step's products need their whole size in it, which can give a false lack of growth. Growth can be very sensitive to those sizes: making one residue 7% smaller cut one cycle's a hundredfold, and giving fragments that differ only in H their own sizes, in place of one, moved some onsets by over 200 K, in several functionals alike. The model also assumes that H crowds only H, that bare metal atoms crowd only each other, that a co-reactant's own O, N, halogen, Si, B, Al or Zn species crowd only each other (but for O beside a halide or oxide precursor), and that all the rest crowd each other. In DFT's layers those groups do crowd each other. The assumption stands in for a real layer's defects and for reactions on top of it, so the groups' amounts can add up to more than a real face holds. One further run has a single group. Where a layer was calculated in two cells, and its lone fragment binds more strongly in the wider one than in the narrower, that gain is left out, as is any smaller repulsion."}, "checks_against_measurements": ["This model missed our pass mark against published processes (70% of each outcome right, and temperatures within 50 K, better than guessing their median and 75% in order). So did an earlier version, whose cases guided its changes. It ran at its own doses, on flat faces, and is fitted to no case, but wasn't built blind to any. Growth counted, self-limited or not, at any temperature that the paper tried, unless one foreign solid stayed favoured. The figures are rev-vdW-DF2's. Its new cases are too few for a pass. Of 6 processes that grew the metal, it grew it in 3, but all of those are just old cases with one more dose. In 6 that grew an oxide or a nitride, it grew no metal, but nothing else either. For 7 precursors, its temperatures of decomposition were a mean 219 K from the published ones (42% of the absolute temperature; +162 K with its sign), or 120 K (23%; +40 K) if their carbon can become graphite, against 85 K for guessing their median. Many of the published ones are only upper bounds, and one is disputed. On the old cases, which are no test of the changes, it grew the metal in 19 of the 24 that did (RPBE in 4, and rev-vdW-DF2 in 2 if every adsorbate crowds every other), and wrongly in 3 of the 11 that didn't. It was off by 78 K (16%; +58 K) in 18 lowest reported temperatures of growth, against 47 K for guessing, and by 267 K (50%; +255 K) in 8 of decomposition, or 126 K (24%; +37 K) with graphite, against 86 K. Temperatures outside 50 to 650 °C count as those ends, and without graphite 9 of the 15 precursors didn't decompose below 650 °C. Most of the processes that grew the metal burn the ligands of Ru, Rh or Ir, and none confirms the model's growth from a chloride, or of a silicide or an aluminide.", "Against the tabulated enthalpies of 26 whole reactions of 12 precursors (halides, carbonyls and RuO₄), for each molecule of precursor, the mean absolute error was 1.57 eV (47% of the mean size) in rev-vdW-DF2, 1.59 (47%) in r²SCAN+rVV10, 1.94 (57%) in optB88-vdW and 1.76 (52%) in RPBE. Every one was too far uphill in every method, so the methods' spread doesn't show this error. VASP repeated three of them in all but RPBE, and was a further 0.05 to 0.36 eV uphill (2% to 13% of the error). In rev-vdW-DF2, 93 differences between them of over 0.3 eV (5.1 on average) were 15% off, and 95% had the right sign. So rev-vdW-DF2 missed our pass mark (0.5 eV and 15%). For 3 that burn two precursors' ligands, the mean absolute error was 5.53 eV (8.9% of the mean size) in rev-vdW-DF2, 4.46 (7.1%) in r²SCAN+rVV10, 5.67 (9.1%) in optB88-vdW and 4.88 (7.8%) in RPBE. So rev-vdW-DF2 missed our pass mark (the same).", "Against 15 barriers of small molecules on Ru, Rh, Ir and NiAl, derived from measurements (three are those of functionals that match molecular beams, one of them RPBE), the mean absolute error was 0.41 eV (46% of the mean size) in rev-vdW-DF2, 0.50 (55%) in r²SCAN+rVV10, 0.35 (39%) in optB88-vdW and 0.16 (18%) in RPBE. On average rev-vdW-DF2 put the 7 from the gas 0.56 eV (77%) too low, the 5 splittings on the surface 0.29 eV (31%) too low and the 3 recombinations 0.28 eV (22%) too high. In rev-vdW-DF2, 29 differences between them of over 0.2 eV (0.87 on average) were 58% off, and 86% had the right sign. So rev-vdW-DF2 missed our pass mark (0.2 eV and 25%, with differences under 50% off and 85% right in sign). RPBE met it. Trends between faces are barely tested. No measured case had a halogen, a precursor or a large ligand, or was on Mo or a silicide.", "Against 9 binding energies of H, O and small molecules on Ru, Rh and Ir, derived from measurements, the mean absolute error was 0.33 eV (29% of the mean size) in rev-vdW-DF2, 0.49 (43%) in r²SCAN+rVV10, 0.33 (29%) in optB88-vdW and 0.29 (25%) in RPBE. In rev-vdW-DF2, all of them were too strong. RPBE's error is mostly that of NH₃ and two alkanes, which it binds too weakly or not at all. In rev-vdW-DF2, 7 differences between them of over 0.2 eV (0.61 on average) were 25% off, and 100% had the right sign. So rev-vdW-DF2 missed our pass mark (0.2 eV and 25%, with differences under 50% off and 85% right in sign). Trends between faces are barely tested. No measured case had a halogen, a precursor or a large ligand, or was on Mo or a compound."], "this_network": {"fragments": 88, "steps": {"with a saddle": 114, "with an estimated top": 1}, "layers": 13}, "how_steps_are_given": "Each functional's list is the reaction energy and the barrier (electronic, in eV), and log10 of the rate constant per second at 200, 300 and 400 °C. All are for the bare face, and count from reactants that lie apart, so crowding changes them. A rate is the constant times each reactant's coverage, and a landing's is for one site at its dose's pressure. The bonds and the prefactor are rev-vdW-DF2's, and the prefactor goes with the electronic barrier at 300 °C. The lists of fastest steps rank only scissions, chosen transfers and desorption, and not additions or most other reverse steps, which may be faster.", "cycle": {"simulation": "rev-vdW-DF2's at 375 °C", "outcome": "self-limited growth", "its last cycle's balance for each Rh atom, to two figures, without traces but with side reactions, which an endless supply of gas can make huge": "Rh(EtCp)(chd)(g) + 1e+07 N2H4(g) → Rh(s) + 0.12 chd(g) + 0.47 C6H6(g) + 0.27 NHNH(g) + 8.7 HCN(g) + 2e+07 H2(g) + 1e+07 N2(g) + 0.47 CH4(g) + 290000 NH3(g)", "route": "One closed route along that cycle's net flows, for one unit of Rh. Others run beside it, so its net reaction needn't be the balance.", "net": {"reaction": "Rh(EtCp)(chd)(g) + 13/2 N2H4(g) → Rh(s) + 13 HCN(g) + 15 H2(g)", "electronic energy, and free energy at 200, 300 and 400 °C with each gas at 1 bar, in eV": {"rev-vdW-DF2": [15.7, -2.3, -5.18, -8.12], "r²SCAN+rVV10": [17.89, -0.1, -2.99, -5.92], "optB88-vdW": [14.3, -3.69, -6.58, -9.51], "RPBE": [13.07, -4.92, -7.81, -10.74]}, "agreement": "The functionals agree on the sign at 300 °C, where they differ by up to 4.82 eV, or 85% of its mean size.", "by_other_methods": {"about": "Enthalpy at 298 K, partly from measurement. The gases and the solid's free atoms are in each method, in Gaussians, with rev-vdW-DF2's vibrations. The atoms condense by their elements' measured enthalpies of sublimation (CRC Handbook, 2000), and a compound forms from its elements in rev-vdW-DF2. It has no spin–orbit coupling, whose lowering of a heavy atom would put deposition further downhill. No rate or simulation uses it. Against the tabulated enthalpies of 12 reductions of gaseous halides and oxides by H₂, the mean absolute error was 0.46 eV (20% of the mean size) in ωB97M-V, 0.55 (23%) in ωB97M(2) and 0.35 (15%) in CCSD(T). So ωB97M-V missed our pass mark (0.5 eV and 15%). On the 26 reactions by which the slabs' methods were checked, the mean absolute error was 0.72 eV (21% of the mean size) in ωB97M-V, 0.85 (25%) in ωB97M(2) and 0.32 (9.4%) in CCSD(T). On the 3 that burn ligands, the mean absolute error was 1.68 eV (2.7% of the mean size) in ωB97M-V, 1.68 (2.7%) in ωB97M(2) and 0.32 (2.1%) in CCSD(T) (on the 1 that gave a value). No scored case had Rh or Ir.", "enthalpy_at_25_°C_eV": {"CCSD(T)": 9.27, "ωB97M-V": 10.86, "ωB97M(2)": 10.27}}}, "doses": [{"dose": "Rh(EtCp)(chd)", "sum": "Rh(EtCp)(chd)(g) → Rh(s) + CCHCHCC* + 8/3 CCHC* + 37/6 H2(g)", "steps": [{"step": "Rh(EtCp)(chd)(g) → Rh(EtCp)(chd)*", "rev-vdW-DF2": [-3.63, 0.0, 3.7, 3.6, 3.6], "r²SCAN+rVV10": [-4.24, 0.0, 3.7, 3.6, 3.6], "optB88-vdW": [-3.56, 0.0, 3.7, 3.6, 3.6], "RPBE": [-0.45, 0.0, 3.6, 2.6, 2.0]}, {"step": "Rh(EtCp)(chd)* → Rh(EtCp)* + chd*", "note": "Its top is the highest of several saddles.", "rev-vdW-DF2": [-1.78, 0.13, 12.4, 12.6, 12.8], "r²SCAN+rVV10": [-1.86, 0.15, 12.2, 12.5, 12.7], "optB88-vdW": [-1.83, 0.06, 13.0, 13.1, 13.1], "RPBE": [-2.2, 0.04, 13.0, 13.1, 13.1], "bonds_at_the_saddle": "Rh–C 2.62 Å", "log10_prefactor": 13.8}, {"step": "Rh(EtCp)* → Rh(cyclo[C(CHCH3)CHCHCHCH])* + H*", "rev-vdW-DF2": [-0.35, 0.57, 8.2, 9.1, 9.7], "r²SCAN+rVV10": [-0.44, 0.57, 8.2, 9.0, 9.6], "optB88-vdW": [-0.27, 0.65, 7.4, 8.3, 9.1], "RPBE": [-0.13, 0.58, 8.1, 8.9, 9.6], "bonds_at_the_saddle": "C–H 1.43 Å", "log10_prefactor": 14.0}, {"step": "Rh(cyclo[C(CHCH3)CHCHCHCH])* → Rh* + cyclo[C(CHCH3)CHCHCHCH]*", "rev-vdW-DF2": [0.1, 0.47, 8.1, 9.0, 9.6], "r²SCAN+rVV10": [0.11, 0.48, 8.1, 8.9, 9.5], "optB88-vdW": [0.07, 0.46, 8.3, 9.1, 9.7], "RPBE": [0.23, 0.53, 7.5, 8.5, 9.1], "bonds_at_the_saddle": "Rh–C 2.89 Å", "log10_prefactor": 13.2}, {"step": "cyclo[C(CHCH3)CHCHCHCH]* → cyclo[C(CHCH2)CHCHCHCH]* + H*", "rev-vdW-DF2": [-0.35, 0.35, 9.9, 10.3, 10.7], "r²SCAN+rVV10": [-0.42, 0.31, 10.3, 10.7, 11.0], "optB88-vdW": [-0.28, 0.47, 8.6, 9.3, 9.8], "RPBE": [-0.34, 0.44, 9.0, 9.6, 10.0], "bonds_at_the_saddle": "C–H 1.37 Å", "log10_prefactor": 13.4}, {"step": "cyclo[C(CHCH2)CHCHCHCH]* → cyclo[C(CHCH)CHCHCHCH]* + H*", "rev-vdW-DF2": [0.24, 0.75, 6.3, 7.5, 8.3], "r²SCAN+rVV10": [0.16, 0.74, 6.3, 7.5, 8.3], "optB88-vdW": [0.36, 0.85, 5.2, 6.5, 7.5], "RPBE": [0.54, 0.96, 4.0, 5.5, 6.6], "bonds_at_the_saddle": "C–H 1.64 Å", "log10_prefactor": 14.0}, {"step": "cyclo[C(CHCH)CHCHCHCH]* → cyclo[C(CHCH)CCHCHCH]* + H*", "rev-vdW-DF2": [-0.11, 0.56, 9.0, 9.8, 10.3], "r²SCAN+rVV10": [-0.25, 0.49, 9.7, 10.4, 10.8], "optB88-vdW": [0.03, 0.7, 7.4, 8.5, 9.2], "RPBE": [0.29, 0.95, 4.8, 6.3, 7.4], "bonds_at_the_saddle": "C–H 1.58 Å", "log10_prefactor": 14.7}, {"step": "chd* → cyclo[CH2CHCHCHCHCH]* + H*", "rev-vdW-DF2": [-0.32, 0.42, 9.5, 10.1, 10.5], "r²SCAN+rVV10": [-0.4, 0.4, 9.8, 10.3, 10.6], "optB88-vdW": [-0.24, 0.52, 8.5, 9.2, 9.7], "RPBE": [-0.09, 0.6, 7.6, 8.5, 9.1], "bonds_at_the_saddle": "C–H 1.46 Å", "log10_prefactor": 13.8}, {"step": "cyclo[C(CHCH)CCHCHCH]* → cyclo[C(CHC)CCHCHCH]* + H*", "rev-vdW-DF2": [-0.07, 0.6, 7.8, 8.8, 9.5], "r²SCAN+rVV10": [-0.16, 0.6, 7.9, 8.8, 9.5], "optB88-vdW": [-0.02, 0.67, 7.1, 8.2, 8.9], "RPBE": [-0.14, 0.54, 8.5, 9.3, 9.9], "bonds_at_the_saddle": "C–H 1.60 Å", "log10_prefactor": 14.0}, {"step": "cyclo[CH2CHCHCHCHCH]* → C6H6* + H*", "rev-vdW-DF2": [-0.6, 0.38, 10.1, 10.6, 11.0], "r²SCAN+rVV10": [-0.7, 0.34, 10.5, 10.9, 11.3], "optB88-vdW": [-0.55, 0.46, 9.2, 9.8, 10.3], "RPBE": [-0.49, 0.5, 8.7, 9.5, 10.1], "bonds_at_the_saddle": "C–H 1.44 Å", "log10_prefactor": 13.9}, {"step": "cyclo[C(CHC)CCHCHCH]* → cyclo[C(CHC)CCCHCH]* + H*", "rev-vdW-DF2": [0.11, 0.68, 7.3, 8.3, 9.1], "r²SCAN+rVV10": [0.11, 0.73, 6.8, 7.9, 8.7], "optB88-vdW": [0.16, 0.75, 6.5, 7.7, 8.5], "RPBE": [0.15, 0.73, 6.7, 7.9, 8.7], "bonds_at_the_saddle": "C–H 1.57 Å", "log10_prefactor": 14.3}, {"step": "C6H6* → cyclo[CCHCHCHCHCH]* + H*", "rev-vdW-DF2": [0.23, 0.89, 5.6, 7.0, 8.0], "r²SCAN+rVV10": [0.06, 0.78, 6.8, 7.9, 8.8], "optB88-vdW": [0.37, 1.05, 3.9, 5.6, 6.8], "RPBE": [0.63, 1.29, 1.4, 3.5, 5.0], "bonds_at_the_saddle": "C–H 1.58 Å", "log10_prefactor": 14.8}, {"step": "cyclo[C(CHC)CCCHCH]* → CCHCHC(C)CHC*", "rev-vdW-DF2": [-0.38, 0.5, 8.5, 9.3, 9.9], "r²SCAN+rVV10": [-0.46, 0.55, 8.0, 8.9, 9.5], "optB88-vdW": [-0.39, 0.56, 7.9, 8.8, 9.5], "RPBE": [-0.37, 0.55, 8.0, 8.9, 9.5], "bonds_at_the_saddle": "C–C 1.86 Å", "log10_prefactor": 13.7}, {"step": "CCHCHC(C)CHC* → CCHCHCC* + CHC*", "rev-vdW-DF2": [-0.45, 1.13, 2.1, 4.1, 5.5], "r²SCAN+rVV10": [-0.55, 1.18, 1.5, 3.6, 5.1], "optB88-vdW": [-0.35, 1.21, 1.1, 3.3, 4.8], "RPBE": [-0.42, 1.2, 1.3, 3.4, 4.9], "bonds_at_the_saddle": "C–C 2.04 Å", "log10_prefactor": 14.0}, {"step": "cyclo[CCHCHCHCHCH]* → cyclo[CCCHCHCHCH]* + H*", "rev-vdW-DF2": [0.13, 0.75, 6.4, 7.6, 8.4], "r²SCAN+rVV10": [0.21, 0.81, 5.8, 7.1, 8.0], "optB88-vdW": [0.15, 0.81, 5.8, 7.1, 8.0], "RPBE": [0.03, 0.79, 6.0, 7.3, 8.1], "bonds_at_the_saddle": "C–H 1.59 Å", "log10_prefactor": 14.2}, {"step": "cyclo[CCCHCHCHCH]* → cyclo[CCCCHCHCH]* + H*", "rev-vdW-DF2": [0.3, 0.93, 4.8, 6.3, 7.4], "r²SCAN+rVV10": [0.26, 0.91, 5.1, 6.6, 7.6], "optB88-vdW": [0.26, 1.0, 4.1, 5.7, 6.9], "RPBE": [0.07, 1.04, 3.7, 5.4, 6.6], "bonds_at_the_saddle": "C–H 1.70 Å", "log10_prefactor": 14.5}, {"step": "cyclo[CCCCHCHCH]* → CCHCHCHCC*", "rev-vdW-DF2": [-0.63, 0.52, 7.7, 8.6, 9.2], "r²SCAN+rVV10": [-0.79, 0.48, 8.1, 8.9, 9.5], "optB88-vdW": [-0.44, 0.64, 6.4, 7.5, 8.3], "RPBE": [-0.25, 0.76, 5.2, 6.5, 7.4], "bonds_at_the_saddle": "C–C 1.87 Å", "log10_prefactor": 13.2}, {"step": "CCHCHCHCC* → CCHCHCHC* + C*", "rev-vdW-DF2": [-0.65, 1.23, 0.7, 2.9, 4.5], "r²SCAN+rVV10": [-0.75, 1.29, 0.1, 2.5, 4.1], "optB88-vdW": [-0.59, 1.25, 0.5, 2.8, 4.4], "RPBE": [-0.55, 1.14, 1.6, 3.7, 5.2], "bonds_at_the_saddle": "C–C 1.97 Å", "log10_prefactor": 13.8}, {"step": "CCHCHCHC* → CHCHC* + CHC*", "rev-vdW-DF2": [-0.08, 1.17, 1.4, 3.5, 5.0], "r²SCAN+rVV10": [-0.24, 1.15, 1.6, 3.7, 5.1], "optB88-vdW": [-0.01, 1.24, 0.7, 2.9, 4.4], "RPBE": [-0.09, 1.22, 0.9, 3.0, 4.6], "bonds_at_the_saddle": "C–C 2.01 Å", "log10_prefactor": 13.8}, {"step": "CHCHC* → CCHC* + H*", "rev-vdW-DF2": [0.36, 0.97, 4.5, 6.1, 7.2], "r²SCAN+rVV10": [0.32, 0.97, 4.5, 6.1, 7.2], "optB88-vdW": [0.46, 1.09, 3.3, 5.1, 6.4], "RPBE": [0.5, 1.13, 2.9, 4.8, 6.1], "bonds_at_the_saddle": "C–H 1.56 Å", "log10_prefactor": 14.7}, {"step": "CHC* → C2* + H*", "times": "1/3", "rev-vdW-DF2": [0.39, 1.05, 3.4, 5.1, 6.4], "r²SCAN+rVV10": [0.32, 1.05, 3.4, 5.2, 6.4], "optB88-vdW": [0.44, 1.11, 2.7, 4.6, 5.9], "RPBE": [0.48, 1.13, 2.5, 4.5, 5.8], "bonds_at_the_saddle": "C–H 1.56 Å", "log10_prefactor": 14.4}, {"step": "C2* → 2 C*", "times": "1/3", "rev-vdW-DF2": [-0.57, 1.45, -1.9, 0.8, 2.6], "r²SCAN+rVV10": [-0.72, 1.53, -2.7, 0.1, 2.0], "optB88-vdW": [-0.42, 1.48, -2.2, 0.5, 2.3], "RPBE": [-0.5, 1.4, -1.4, 1.2, 2.9], "bonds_at_the_saddle": "C–C 1.93 Å", "log10_prefactor": 13.5}, {"step": "CHC* + C* → CCHC*", "times": "5/3", "rev-vdW-DF2": [0.89, 1.95, -7.6, -3.9, -1.4], "r²SCAN+rVV10": [1.07, 2.07, -8.8, -5.0, -2.3], "optB88-vdW": [0.8, 2.01, -8.2, -4.4, -1.8], "RPBE": [0.83, 1.99, -8.0, -4.3, -1.7], "bonds_at_the_saddle": "C–C 1.80 Å", "log10_prefactor": 13.2}, {"step": "2 H* → H2*, with no saddle by assumption", "times": "37/6", "note": "Many starts of H2* fell apart as they relaxed on the learned potential PET-MAD, so the simulation lets it split and rejoin with no saddle, beside any path that has one. DFT didn't test that.", "reaction_energy_eV": {"rev-vdW-DF2": 0.54, "r²SCAN+rVV10": 0.6, "optB88-vdW": 0.52, "RPBE": 0.48}}, {"step": "H2* → H2(g)", "times": "37/6", "rev-vdW-DF2": [0.59, 0.59, 8.3, 9.3, 10.0], "r²SCAN+rVV10": [0.75, 0.75, 6.5, 7.8, 8.7], "optB88-vdW": [0.52, 0.52, 9.0, 9.8, 10.4], "RPBE": [0.38, 0.38, 10.5, 11.1, 11.5], "log10_prefactor": 14.4}, {"step": "Rh* → Rh(s)", "reaction_energy_eV": {"rev-vdW-DF2": -0.4, "r²SCAN+rVV10": -0.39, "optB88-vdW": -0.38, "RPBE": -0.34}}]}, {"dose": "N2H4", "sum": "CCHCHCC* + 13/2 N2H4(g) + 8/3 CCHC* → 13 HCN(g) + 53/6 H2(g)", "steps": [{"step": "CCHCHCC* → CCHCHC* + C*", "rev-vdW-DF2": [-0.3, 1.31, -0.2, 2.2, 3.9], "r²SCAN+rVV10": [-0.46, 1.33, -0.4, 2.0, 3.7], "optB88-vdW": [-0.18, 1.4, -1.1, 1.4, 3.2], "RPBE": [-0.21, 1.4, -1.1, 1.4, 3.2], "bonds_at_the_saddle": "C–C 2.03 Å", "log10_prefactor": 13.7}, {"step": "CCHCHC* → CCHCC* + H*", "rev-vdW-DF2": [0.57, 1.16, 3.1, 5.0, 6.3], "r²SCAN+rVV10": [0.58, 1.22, 2.5, 4.5, 5.9], "optB88-vdW": [0.7, 1.3, 1.6, 3.7, 5.2], "RPBE": [0.71, 1.31, 1.5, 3.6, 5.2], "bonds_at_the_saddle": "C–H 1.64 Å", "log10_prefactor": 15.2}, {"step": "CCHCC* → CCHC* + C*", "rev-vdW-DF2": [-0.58, 0.91, 3.8, 5.4, 6.6], "r²SCAN+rVV10": [-0.74, 0.92, 3.6, 5.3, 6.5], "optB88-vdW": [-0.57, 0.94, 3.4, 5.2, 6.4], "RPBE": [-0.64, 0.88, 4.0, 5.7, 6.8], "bonds_at_the_saddle": "C–C 1.96 Å", "log10_prefactor": 13.4}, {"step": "N2H4(g) → N2H4*", "times": "13/2", "rev-vdW-DF2": [-1.78, 0.0, 5.2, 5.1, 5.1], "r²SCAN+rVV10": [-1.97, 0.0, 5.2, 5.1, 5.1], "optB88-vdW": [-1.76, 0.0, 5.2, 5.1, 5.1], "RPBE": [-0.93, 0.0, 5.2, 5.1, 5.1]}, {"step": "N2H4* → NH2NH* + H*", "times": "13/2", "rev-vdW-DF2": [-0.37, 0.73, 7.5, 8.5, 9.2], "r²SCAN+rVV10": [-0.46, 0.77, 7.1, 8.1, 8.9], "optB88-vdW": [-0.33, 0.77, 7.0, 8.1, 8.8], "RPBE": [-0.22, 0.85, 6.2, 7.4, 8.3], "bonds_at_the_saddle": "N–H 1.61 Å", "log10_prefactor": 14.9}, {"step": "NH2NH* → NHNH* + H*", "times": "13/2", "rev-vdW-DF2": [-0.28, 0.96, 5.4, 6.8, 7.8], "r²SCAN+rVV10": [-0.41, 0.97, 5.2, 6.7, 7.7], "optB88-vdW": [-0.2, 1.04, 4.5, 6.1, 7.2], "RPBE": [0.01, 1.18, 3.0, 4.8, 6.1], "bonds_at_the_saddle": "N–H 1.51 Å", "log10_prefactor": 15.2}, {"step": "NHNH* → 2 NH*", "times": "13/2", "rev-vdW-DF2": [-1.07, 0.79, 5.8, 7.1, 8.1], "r²SCAN+rVV10": [-1.07, 0.83, 5.3, 6.8, 7.8], "optB88-vdW": [-1.1, 0.77, 6.0, 7.3, 8.2], "RPBE": [-1.23, 0.77, 5.9, 7.3, 8.2], "bonds_at_the_saddle": "N–N 1.83 Å", "log10_prefactor": 14.0}, {"step": "NH* → H* + N*", "times": "13", "rev-vdW-DF2": [-0.13, 1.06, 3.4, 5.1, 6.4], "r²SCAN+rVV10": [-0.22, 1.08, 3.2, 5.0, 6.2], "optB88-vdW": [-0.1, 1.11, 2.9, 4.7, 6.0], "RPBE": [-0.1, 1.09, 3.1, 4.9, 6.2], "bonds_at_the_saddle": "N–H 1.46 Å", "log10_prefactor": 14.5}, {"step": "CCHC* + H* → CHCHC*", "times": "11/3", "rev-vdW-DF2": [-0.36, 0.61, 6.5, 7.7, 8.5], "r²SCAN+rVV10": [-0.32, 0.65, 6.1, 7.3, 8.2], "optB88-vdW": [-0.46, 0.63, 6.3, 7.5, 8.4], "RPBE": [-0.5, 0.63, 6.4, 7.5, 8.4], "bonds_at_the_saddle": "C–H 1.56 Å", "log10_prefactor": 13.0}, {"step": "CHCHC* → CHC* + CH*", "times": "11/3", "rev-vdW-DF2": [-0.37, 1.21, 0.7, 2.9, 4.4], "r²SCAN+rVV10": [-0.51, 1.26, 0.2, 2.5, 4.1], "optB88-vdW": [-0.24, 1.28, -0.1, 2.3, 3.9], "RPBE": [-0.22, 1.25, 0.3, 2.5, 4.1], "bonds_at_the_saddle": "C–C 1.70 Å", "log10_prefactor": 13.5}, {"step": "CHC* → CH* + C*", "times": "11/3", "rev-vdW-DF2": [-0.02, 1.45, -1.7, 0.9, 2.8], "r²SCAN+rVV10": [-0.16, 1.52, -2.4, 0.3, 2.3], "optB88-vdW": [0.11, 1.52, -2.4, 0.3, 2.3], "RPBE": [0.09, 1.49, -2.1, 0.6, 2.5], "bonds_at_the_saddle": "C–C 1.91 Å", "log10_prefactor": 13.7}, {"step": "CH* → C* + H*", "times": "22/3", "rev-vdW-DF2": [-0.16, 0.72, 6.8, 7.9, 8.7], "r²SCAN+rVV10": [-0.24, 0.72, 6.8, 7.9, 8.7], "optB88-vdW": [-0.09, 0.81, 5.8, 7.1, 8.0], "RPBE": [-0.11, 0.77, 6.2, 7.5, 8.3], "bonds_at_the_saddle": "C–H 1.37 Å", "log10_prefactor": 14.2}, {"step": "C* + N* → CN*", "times": "13", "rev-vdW-DF2": [0.06, 1.67, -4.6, -1.5, 0.7], "r²SCAN+rVV10": [0.15, 1.82, -6.3, -2.9, -0.5], "optB88-vdW": [-0.04, 1.57, -3.6, -0.7, 1.4], "RPBE": [0.02, 1.58, -3.7, -0.8, 1.3], "bonds_at_the_saddle": "C–N 2.11 Å", "log10_prefactor": 13.1}, {"step": "CN* + H* → HCN*", "times": "13", "rev-vdW-DF2": [0.35, 0.72, 5.3, 6.7, 7.6], "r²SCAN+rVV10": [0.43, 0.78, 4.8, 6.2, 7.3], "optB88-vdW": [0.33, 0.75, 5.1, 6.5, 7.5], "RPBE": [0.38, 0.72, 5.3, 6.7, 7.6], "bonds_at_the_saddle": "C–H 1.49 Å", "log10_prefactor": 13.1}, {"step": "HCN* → HCN(g)", "times": "13", "rev-vdW-DF2": [2.24, 2.24, -6.2, -2.2, 0.7], "r²SCAN+rVV10": [2.55, 2.55, -9.5, -4.9, -1.6], "optB88-vdW": [2.06, 2.06, -4.3, -0.6, 2.0], "RPBE": [1.31, 1.31, 3.6, 6.0, 7.6], "log10_prefactor": 17.5}, {"step": "2 H* → H2*", "times": "53/6", "rev-vdW-DF2": [0.54, 0.55, 7.6, 8.7, 9.6], "r²SCAN+rVV10": [0.6, 0.6, 6.9, 8.2, 9.1], "optB88-vdW": [0.52, 0.55, 7.7, 8.9, 9.6], "RPBE": [0.48, 0.5, 8.2, 9.3, 10.0], "bonds_at_the_saddle": "H–H 1.06 Å", "log10_prefactor": 13.5}, {"step": "H2* → H2(g)", "times": "53/6", "values": "as above"}]}]}, "competing_reactions": {"fastest_steps_of_each_reactant_and_ligand": {"Rh(EtCp)(chd)*": [{"step": "Rh(EtCp)(chd)* → Rh(EtCp)* + chd*", "values": "as above"}, {"step": "Rh(EtCp)(chd)* → Rh(chd)* + (EtCp)*", "note": "Its top is the highest of several saddles.", "rev-vdW-DF2": [-1.62, 0.17, 11.6, 11.9, 12.1], "r²SCAN+rVV10": [-1.68, 0.18, 11.5, 11.8, 12.0], "optB88-vdW": [-1.65, 0.09, 12.5, 12.6, 12.7], "RPBE": [-1.93, 0.08, 12.6, 12.7, 12.8], "bonds_at_the_saddle": "Rh–C 2.35 Å", "log10_prefactor": 13.4}, {"step": "Rh(EtCp)(chd)* → Rh(cyclo[CH2CHCHCHCHCH])(EtCp)* + H*", "note": "In DFT further bonds parted beyond its top.", "rev-vdW-DF2": [-1.68, 0.55, 8.8, 9.6, 10.2], "r²SCAN+rVV10": [-1.86, 0.56, 8.7, 9.5, 10.1], "optB88-vdW": [-1.62, 0.63, 7.9, 8.8, 9.5], "RPBE": [-1.75, 0.62, 8.0, 8.9, 9.6], "bonds_at_the_saddle": "C–H 1.51 Å", "log10_prefactor": 14.4}, {"step": "Rh(EtCp)(chd)* → Rh(EtCp)(chd)(g)", "rev-vdW-DF2": [3.63, 3.63, -20.8, -13.9, -9.1], "r²SCAN+rVV10": [4.24, 4.24, -27.3, -19.2, -13.6], "optB88-vdW": [3.56, 3.56, -20.1, -13.3, -8.6], "RPBE": [0.45, 0.45, 13.0, 13.1, 13.1], "log10_prefactor": 18.0}], "N2H4*": [{"step": "N2H4* → 2 NH2*", "rev-vdW-DF2": [-2.1, 0.36, 10.5, 11.0, 11.4], "r²SCAN+rVV10": [-2.23, 0.46, 9.5, 10.2, 10.7], "optB88-vdW": [-2.12, 0.32, 10.9, 11.4, 11.7], "RPBE": [-2.12, 0.26, 11.5, 11.9, 12.1], "bonds_at_the_saddle": "N–N 1.89 Å", "log10_prefactor": 14.2}, {"step": "N2H4* → NH2NH* + H*", "values": "as above"}, {"step": "N2H4* → N2H4(g)", "rev-vdW-DF2": [1.78, 1.78, -1.3, 1.8, 4.0], "r²SCAN+rVV10": [1.97, 1.97, -3.3, 0.2, 2.6], "optB88-vdW": [1.76, 1.76, -1.0, 2.1, 4.2], "RPBE": [0.93, 0.93, 7.8, 9.3, 10.4], "log10_prefactor": 17.5}], "(EtCp)*": [{"step": "(EtCp)* → cyclo[C(CHCH3)CHCHCHCH]* + H*", "rev-vdW-DF2": [-0.36, 0.36, 10.0, 10.5, 10.8], "r²SCAN+rVV10": [-0.47, 0.31, 10.5, 10.9, 11.2], "optB88-vdW": [-0.31, 0.44, 9.1, 9.8, 10.2], "RPBE": [-0.02, 0.5, 8.5, 9.3, 9.8], "bonds_at_the_saddle": "C–H 1.42 Å", "log10_prefactor": 13.6}], "chd*": [{"step": "chd* → cyclo[CH2CHCHCHCHCH]* + H*", "values": "as above"}, {"step": "chd* → chd(g)", "rev-vdW-DF2": [2.94, 2.94, -13.0, -7.6, -3.9], "r²SCAN+rVV10": [3.33, 3.33, -17.1, -11.1, -6.8], "optB88-vdW": [2.88, 2.88, -12.4, -7.2, -3.5], "RPBE": [1.52, 1.52, 2.1, 4.8, 6.7], "log10_prefactor": 18.2}]}, "the_precursor_alone": {"about": "One dose and purge of the precursor on the clean face at 400 °C, in rev-vdW-DF2's simulation.", "gases_given_off_less_taken_up_per_nm2": {"H2(g)": 9.4, "Rh(EtCp)(chd)(g)": -1.9, "C6H6(g)": 0.62, "chd(g)": 0.16, "cyclo[C(CHCH3)CHCHCHCH](g)": 0.13}, "left_on_each_nm2": {"CCHCHCC*": 3.3, "C*": 0.63, "CCHCC*": 0.26, "CCHC*": 0.17, "C2*": 0.14}, "one_of_its_routes": "Rh(EtCp)(chd)(g) → Rh(s) + C6H6(g) + 7/5 CCHCHCC* + 41/10 H2(g)", "steps": [{"step": "Rh(EtCp)(chd)(g) → Rh(EtCp)(chd)*", "values": "as above"}, {"step": "Rh(EtCp)(chd)* → Rh(EtCp)* + chd*", "values": "as above"}, {"step": "Rh(EtCp)* → Rh(cyclo[C(CHCH3)CHCHCHCH])* + H*", "values": "as above"}, {"step": "Rh(cyclo[C(CHCH3)CHCHCHCH])* → Rh* + cyclo[C(CHCH3)CHCHCHCH]*", "values": "as above"}, {"step": "cyclo[C(CHCH3)CHCHCHCH]* → cyclo[C(CHCH2)CHCHCHCH]* + H*", "values": "as above"}, {"step": "cyclo[C(CHCH2)CHCHCHCH]* → cyclo[C(CHCH)CHCHCHCH]* + H*", "values": "as above"}, {"step": "cyclo[C(CHCH)CHCHCHCH]* → cyclo[C(CHCH)CCHCHCH]* + H*", "values": "as above"}, {"step": "chd* → cyclo[CH2CHCHCHCHCH]* + H*", "values": "as above"}, {"step": "cyclo[C(CHCH)CCHCHCH]* → cyclo[C(CHC)CCHCHCH]* + H*", "values": "as above"}, {"step": "cyclo[CH2CHCHCHCHCH]* → C6H6* + H*", "values": "as above"}, {"step": "cyclo[C(CHC)CCHCHCH]* → cyclo[C(CHC)CCCHCH]* + H*", "values": "as above"}, {"step": "cyclo[C(CHC)CCCHCH]* → CCHCHC(C)CHC*", "values": "as above"}, {"step": "CCHCHC(C)CHC* → CCHCHCC* + CHC*", "values": "as above"}, {"step": "C6H6* → C6H6(g)", "rev-vdW-DF2": [2.54, 2.54, -9.5, -4.9, -1.7], "r²SCAN+rVV10": [2.94, 2.94, -13.8, -8.4, -4.6], "optB88-vdW": [2.4, 2.4, -8.0, -3.7, -0.6], "RPBE": [0.98, 0.98, 7.2, 8.9, 10.1], "log10_prefactor": 17.5}, {"step": "CHC* → C2* + H*", "times": "3/5", "values": "as above"}, {"step": "C2* → 2 C*", "times": "3/5", "values": "as above"}, {"step": "CHC* + C* → CCHC*", "times": "2/5", "values": "as above"}, {"step": "CCHC* + C* → CCHCC*", "times": "2/5", "rev-vdW-DF2": [0.58, 1.49, -2.5, 0.2, 2.2], "r²SCAN+rVV10": [0.74, 1.67, -4.4, -1.3, 0.8], "optB88-vdW": [0.57, 1.51, -2.7, 0.1, 2.0], "RPBE": [0.64, 1.52, -2.8, 0.0, 2.0], "bonds_at_the_saddle": "C–C 1.96 Å", "log10_prefactor": 13.3}, {"step": "CCHCC* + H* → CCHCHC*", "times": "2/5", "rev-vdW-DF2": [-0.57, 0.58, 6.7, 7.8, 8.6], "r²SCAN+rVV10": [-0.58, 0.64, 6.1, 7.3, 8.2], "optB88-vdW": [-0.7, 0.6, 6.5, 7.7, 8.5], "RPBE": [-0.71, 0.6, 6.6, 7.7, 8.5], "bonds_at_the_saddle": "C–H 1.64 Å", "log10_prefactor": 13.0}, {"step": "CCHCHC* + C* → CCHCHCC*", "times": "2/5", "rev-vdW-DF2": [0.3, 1.61, -3.7, -0.7, 1.4], "r²SCAN+rVV10": [0.46, 1.79, -5.6, -2.3, 0.0], "optB88-vdW": [0.18, 1.58, -3.4, -0.5, 1.6], "RPBE": [0.21, 1.61, -3.7, -0.7, 1.4], "bonds_at_the_saddle": "C–C 2.03 Å", "log10_prefactor": 13.4}, {"step": "2 H* → H2*, with no saddle by assumption", "times": "41/10", "values": "as above"}, {"step": "H2* → H2(g)", "times": "41/10", "values": "as above"}, {"step": "Rh* → Rh(s)", "values": "as above"}]}, "by_thermodynamics": {"about": "Each reactant's most favourable overall reaction by itself or with the film, whatever its rate, among the calculated solids and this network's gases, by rev-vdW-DF2's free energy at 300 °C.", "Rh(EtCp)(chd)": {"reaction": "Rh(EtCp)(chd)(g) → Rh(s) + 35/4 C(s) + 17/4 CH4(g)", "electronic energy, and free energy at 200, 300 and 400 °C with each gas at 1 bar, in eV": {"rev-vdW-DF2": [-5.1, -7.24, -7.64, -8.02], "r²SCAN+rVV10": [-5.25, -7.4, -7.79, -8.17], "optB88-vdW": [-5.29, -7.44, -7.83, -8.21], "RPBE": [-4.25, -6.39, -6.79, -7.17]}, "agreement": "The functionals agree on the sign at 300 °C, where they differ by up to 1.04 eV, or 14% of its mean size."}, "N2H4": {"reaction": "N2H4(g) → 2 H2(g) + N2(g)", "electronic energy, and free energy at 200, 300 and 400 °C with each gas at 1 bar, in eV": {"rev-vdW-DF2": [-0.21, -1.88, -2.13, -2.38], "r²SCAN+rVV10": [-0.06, -1.73, -1.98, -2.23], "optB88-vdW": [-0.34, -2.0, -2.25, -2.51], "RPBE": [-0.4, -2.07, -2.32, -2.57]}, "agreement": "The functionals agree on the sign at 300 °C, where they differ by up to 0.34 eV, or 16% of its mean size."}}, "decomposition_in_the_gas": {"method": "Single points in Gaussian bases in our DFT code, on PBE0-D3(BJ) structures, for the single steps that a search with the learned potential OrbMol-v2 found likeliest. Saddles have transition-state theory's rates, and bonds that break without one a ceiling, from rejoining at every collision. The rates are for 10 Pa of the vapour in 100 Pa of N2, and are forward ones alone, so less is lost where the products rejoin. Surfaces, chains and routes of several steps aren't counted, and can be far faster. Against 5 measured rates of silanes' and aluminium alkyls' eliminations at high pressure, the rates were off by a mean factor of 18.1 in ωB97M-V, 19.8 in PBE0-D3(BJ) and 86.0 in r²SCAN-D4. As free-energy barriers, in ωB97M-V, 8 differences between them of over 0.2 eV (0.68 on average) were 29% off, and 100% had the right sign. So ωB97M-V missed our pass mark (tenfold, with differences under 50% off and 85% right in sign). No transition metal's rate was checked, nor the slowing at low pressure. These rates aren't in the simulation.", "Rh(EtCp)(chd)": {"fastest_at_400_°C": "Rh(EtCp)(chd) → Rh(EtCp) + chd", "doubts": ["A cyclic diene can pass its hydrogens to the metal and on to another ligand, or lose them as H2, in several steps, which the total lacks.", "Some of these results are doubtful; see the notes after them."], "log10 of a ceiling on the calculated channels' forward rate per second at 200, 300 and 400 °C": {"ωB97M-V": [-13.1, -7.1, -2.9], "PBE0-D3(BJ)": [-15.3, -8.9, -4.4], "r²SCAN-D4": [-17.5, -10.7, -6.0], "ωB97M(2)": [-20.3, -13.0, -7.9], "CCSD(T)": [-18.8, -11.8, -6.9]}, "notes_on_the_results": {"doubts": ["The fastest channel, Rh(EtCp)(chd) → Rh(EtCp) + chd, needs a change of spin, so its real rate may be lower by many powers of ten.", "ωB97M-V's energy of Rh(EtCp)(chd) → Rh(EtCp) + chd is 52 kJ/mol below CCSD(T)'s 373 (both electronic), so the main value is unsure."]}}, "N2H4": {"fastest_at_400_°C": "N2H4 → 2 NH2", "doubts": ["The total lacks N2H4 → NHNH + H2, which has no rate but may be faster."], "log10 of a ceiling on the calculated channels' forward rate per second at 200, 300 and 400 °C": {"ωB97M-V": [-16.7, -11.6, -8.0], "PBE0-D3(BJ)": [-16.1, -11.1, -7.6], "r²SCAN-D4": [-13.5, -9.0, -5.9], "ωB97M(2)": [-16.8, -11.7, -8.1], "CCSD(T)": [-15.6, -10.7, -7.3]}}}}, "simulated_growth": {"about": "Simulated every 25 °C. Growth is the metal's atoms a nm² in the last cycle, and counts from 0.15. It's unlimited, as in chemical vapour deposition, if it's over 30 or if a dose of the precursor by itself still deposits over a quarter as much after 200 to 1,900 s of it, on the shared steps, which lack any traps or routes that this cycle's add. That deposit may then still be changing, by tenfold or more. What one reactant deposits otherwise is named at about that share, and etching is a net loss of the metal. Such rates assume an endless supply of gas. Self-limited growth needn't be saturated, since the cycle may clear the residues that stop a reactant by itself. A window is where growth is self-limited, the metal's share of the deposit is within 9 at.% of the film's, the precursor doesn't go on depositing with its residues, and no foreign solid is named. One is named only if it's favoured at the end of every dose (in unlimited growth, of the precursor's), among the elements and the incomplete set of compounds, nearly all binary, that were calculated. The face also has to hold over one atom a nm² of each of its foreign elements, even if only in whole ligands, so a solid may be favoured within a window too. Of several, the one that gains most for each of its atoms is named, though another may be more stable. Where the cycles swing, and no solid passes that test in all of them, one that passes it in over half of them is named. Wherever growth passed those tests as self-limited, up to five cycles were also run with the precursor's dose 100 times as long, and likewise with that of any co-reactant with Al or Zn. The precursor's part of a deposit is its metal, and that co-reactant's is all the rest. Unless that part was then under 4.5 atoms a nm², or under 7.5 times the usual growth, whole runs followed with the dose 10 and 100 times as long, and one that swings gives its mean. A rise from one length to the next is steep if each usual dose's length adds over 0.15 atoms a nm², and over a quarter of the usual growth. Growth doesn't count as self-limited where that part passes 45 atoms a nm² (80 for the precursor on a metal, with a co-reactant of Si or B, or with one of Al or Zn where the precursor alone deposits under 0.15) with or after a steep rise, even if it then levels off. Where the hundredfold dose gave under 45, but over 13.5 and over 22.5 times the usual growth, a dose 1,000 times as long was run too, which counts only if its own rise is steep. All those runs start from the clean face, which a longer dose can poison sooner, so a rise can be missed. The amounts are given up to 400 °C, and not for the further runs. All four functionals put every checked deposition from a halide, a carbonyl or RuO4 too far uphill, by about half of its enthalpy's mean size, so a lack of growth, or etching, may be false even where they agree.", "doubt": "At 450 to 650 °C in RPBE the deposit rises in step with the precursor's dose, though the precursor alone deposits almost nothing. That run has only the shared steps, and may crowd the precursor's own O, N or Si differently, so either result may be false. In the model all sites are alike, and each fragment and top has the best place that was found, so on this face every site can act as the step's edge, and the terraces have no paths of their own. As the precursor lands, a ligand already lets go of much of its hold on the metal, so its binding includes that, and its first barriers aren't those of the whole molecule. Whether a search finds such a form is partly chance, and can make similar precursors' binding differ by over 2 eV. The precursor's carbon has no sink in the model's main runs, so any that stays shuts the face, and limits the growth by assumption. A lack of deposition by the precursor alone, or a window's upper end, is therefore no sign that it's stable. In the other limit, if its carbon can also become graphite with no barrier, which may be too easy, the precursor alone first goes on depositing at 275 °C in rev-vdW-DF2. Only bare C atoms and chains become graphite, so any other fragments can jam the face, and delay that by over 100 K. Growth counts as self-limited at 175 °C in RPBE, though it's unlimited at a lower temperature. Only thresholds tell the two apart, so it may still rise in step with the dose. Whether rev-vdW-DF2 has a window rests on which adsorbates are assumed to crowd each other.", "rev-vdW-DF2": {"outcomes": {"50 to 300 °C": "no growth of Rh, with solid C favoured", "325 °C": "self-limited growth, with solid C favoured", "350 to 650 °C": "self-limited growth"}, "°C": [100, 150, 200, 250, 300, 350, 400], "Rh in a cycle": [0, 0, 0, 0.0071, 0.12, 2.0, 1.8], "Rh from the precursor alone, with no sink for its carbon": [0, 0, 0, 0, 0, 0, 0], "Rh from the precursor alone, if its residues can form solids, and its carbon graphite, with no barrier": [0, 0, 0, 0.0068, 2.9, 3.6, 8.0], "still_changing_in_the_last_cycle": "275 °C", "earlier_cycles_that_did_grow_where_the_last_doesn't,_if_ten_or_more": {"300 °C": 11}, "C left in broken ligands by its first dose": [20, 20, 20, 19, 18, 18, 19], "at_300_°C_where_the_cycles_give_no_growth": {"left_on_each_nm2": {"CCHCHCHC*": 2.9, "N*": 1.1, "CCHC*": 0.54, "C2*": 0.45}, "most_limiting_step": "N2H4(g) → N2H4*, in the dose and purge of N2H4. Its barrier on the bare face is 0.00 eV. Made ten times faster both ways, it raises the growth a few cycles later from 0.12 to 1.4, the most of 49 tried that pile up no residue. Over the last 20 of 200 more cycles the mean growth is 1.4 with that haste, and 0.12 without."}}, "r²SCAN+rVV10": {"outcomes": {"50 to 275 °C": "no growth of Rh, with solid C favoured", "300 °C": "no growth of Rh", "325 °C": "no growth of Rh, with solid C favoured", "350 °C": "self-limited growth, with solid C favoured", "375 to 650 °C": "self-limited growth"}, "°C": [100, 150, 200, 250, 300, 350, 400], "Rh in a cycle": [0, 0, 0, 0, 0, 1.0, 1.7], "Rh from the precursor alone, with no sink for its carbon": [0, 0, 0, 0, 0, 0, 0], "Rh from the precursor alone, if its residues can form solids, and its carbon graphite, with no barrier": [0, 0, 0.0069, 0, 3.1, 3.1, 4.5], "still_changing_in_the_last_cycle": "275 °C", "C left in broken ligands by its first dose": [20, 20, 20, 20, 20, 19, 19], "at_325_°C_where_the_cycles_give_no_growth": {"left_on_each_nm2": {"CCHCHCHC*": 3.0, "N*": 1.3, "CCHC*": 0.65, "C2*": 0.24}, "most_limiting_step": "CHC* → CH* + C*, in the dose and purge of N2H4. Its barrier on the bare face is 1.52 eV. Made ten times faster both ways, it raises the growth a few cycles later from 0.065 to 2, the most of 47 tried that pile up no residue. Over the last 20 of 200 more cycles the mean growth is 2 with that haste, and 0.065 without."}}, "optB88-vdW": {"outcomes": {"50 to 275 °C": "no growth of Rh, with solid C favoured", "300 to 325 °C": "self-limited growth, with solid C favoured", "350 to 650 °C": "self-limited growth"}, "°C": [100, 150, 200, 250, 300, 350, 400], "Rh in a cycle": [0.006, 0.012, 0.0088, 0.0092, 0.4, 2.3, 3.8], "Rh from the precursor alone, with no sink for its carbon": [0, 0, 0, 0, 0, 0, 0], "Rh from the precursor alone, if its residues can form solids, and its carbon graphite, with no barrier": [0, 0, 0.015, 0.0076, 4.2, 5.7, 13], "C left in broken ligands by its first dose": [20, 20, 20, 20, 19, 19, 19], "at_275_°C_where_the_cycles_give_no_growth": {"left_on_each_nm2": {"CCHCHCHC*": 3.1, "N*": 1.3, "CCHC*": 0.49, "CCHCHCC*": 0.25}, "most_limiting_step": "None was confirmed. Making CHCHC* → CHC* + CH* ten times faster both ways raises the growth a few cycles later from 0.013 to 0.16, the most of 45 tried that pile up no residue, but that gain fades. Over the last 20 of 200 more cycles the mean growth is 0.012 with that haste, and 0.0053 without. No other step was followed so long."}}, "RPBE": {"outcomes": {"50 °C": "unlimited growth", "75 °C": "unlimited growth, with solid C favoured", "100 to 150 °C": "no growth of Rh, with solid C favoured", "175 °C": "self-limited growth, with solid C favoured", "200 to 400 °C": "unlimited growth, with solid C favoured", "425 to 650 °C": "growth; the deposit rises steeply with a longer dose of Rh(EtCp)(chd), to several layers"}, "°C": [100, 150, 200, 250, 300, 350, 400], "Rh in a cycle": [0, 0, 1.2, 1.0, 1.4, 1.4, 1.2], "Rh from the precursor alone, with no sink for its carbon": [0.024, 0, 1.2, 0.98, 0.9, 0.81, 0.31], "Rh from the precursor alone, if its residues can form solids, and its carbon graphite, with no barrier": [2.1, 0.3, 0.85, 3.4, 7.5, 4.8, 3.2], "earlier_cycles_that_did_grow_where_the_last_doesn't,_if_ten_or_more": {"100 °C": 42}, "C left in broken ligands by its first dose": [13, 14, 12, 11, 8.2, 5.0, 4.7]}, "rev-vdW-DF2, if every adsorbate crowds every other": {"50 to 375 °C": "no growth of Rh, with solid C favoured", "400 °C": "self-limited growth, with solid C favoured", "425 to 650 °C": "self-limited growth"}}, "one_simulated_cycle": {"about": "Cycle 3 of rev-vdW-DF2's simulation at 375 °C, on each nm². Only the largest amounts are given.", "doses": [{"dose": "Rh(EtCp)(chd)", "gases_given_off_less_taken_up": {"H2(g)": 7.8, "Rh(EtCp)(chd)(g)": -1.8, "C6H6(g)": 0.84, "HCN(g)": 0.32, "chd(g)": 0.21, "N2(g)": 0.19, "cyclo[C(CHCH3)CHCHCHCH](g)": 0.059}, "left_after_its_purge": {"CCHCHCC*": 3.1, "CCHC*": 0.56, "C2*": 0.25, "N*": 0.18, "CCHCC*": 0.13, "CCHCHCHC*": 0.099}}, {"dose": "N2H4", "gases_given_off_less_taken_up": {"H2(g)": 36000000, "N2H4(g)": -18000000, "N2(g)": 18000000, "NH3(g)": 510000, "HCN(g)": 15, "CH4(g)": 0.83, "NHNH(g)": 0.49}, "left_after_its_purge": {"C*": 2.4, "N*": 0.56, "CN*": 0.32}}]}, "simulated_window_up_to_400_°C": {"rev-vdW-DF2": "350 to 400 °C", "r²SCAN+rVV10": "375 to 400 °C", "optB88-vdW": "350 to 400 °C", "RPBE": "none", "agreement": "The functionals disagree on whether there is one.", "rev-vdW-DF2, if every adsorbate crowds every other": "none", "what the precursor's own deposition leaves of each window if its carbon can also become graphite with no barrier": {"rev-vdW-DF2": "none", "r²SCAN+rVV10": "none", "optB88-vdW": "none"}, "caveat": "Within rev-vdW-DF2's window, a long dose of the precursor by itself favours solid C. It might go on decomposing on that solid, which the model can't show, so a real window may end far lower.", "solids_within_a_cycle": "At 375 °C rev-vdW-DF2 favours solid C after Rh(EtCp)(chd), by 0.70 eV an atom. The model keeps such atoms on top, for another dose to remove, so a real film may be less pure, or that solid.", "self-limited growth, without the window's other conditions": {"rev-vdW-DF2": "325 to 400 °C", "r²SCAN+rVV10": "350 to 400 °C", "optB88-vdW": "300 to 400 °C", "RPBE": "175 °C"}}}